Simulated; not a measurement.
{"formula": "RhPdPtSn", "space_group": "Pmmm", "property": "orbital make-up of the electronic states", "method": {"name": "r²SCAN, with Löwdin's projections of the states", "program": "our DFT code", "known_error": "In our tests on 61 crystals, our DFT code and VASP agreed within 0.05 eV on a centre and 1 point on a share nine times in ten, but another choice of orbitals often changes a share by 10 to 60% of itself, and typically moves a centre by 0.1 eV, or by 0.3 for an early metal's d and 0.7 for a metal's p."}, "notes": ["Our DFT code projects the states on free atoms' orbitals, made orthogonal by Löwdin's method, and our own script averages over energy, so counts and shares are approximate.", "A shell's centre is the mean energy of the middle 80% of its filled states, over all its element's atoms, and its marks are the means around their 10% and 90% points. Its count includes its share of the bonds, so a formally empty shell has one too.", "Energies are from the Fermi level, and states are counted down to −12 eV, or −17 for Sn 5s and Sn 5p. A shell may have gaps between its marks, so its centre is a mean and needn't be a level. Weight in a distant band can pull a mark far out, and the centre too.", "Densities of states are of both spins, and are converged to about 5%, except beside narrow peaks and in dips. Those at the Fermi level are averaged over about 0.1 eV, so beside a steep edge they take in its tail.", "The rest of the states lies in shells that aren't named, such as most elements' outer s, or in no orbital, as between the atoms. Most metals' empty p shells aren't projected on, so their neighbours' counts and shares take in part of that weight.", "These states are calculated without spin–orbit coupling, which would split Pt 5d and Sn 5p."], "values": {"filled_shells": {"Rh 4d": {"electrons_per_atom": 8.4, "centre_eV": -2.15, "lower_mark_eV": -4.8, "upper_mark_eV": -0.5}, "Pd 4d": {"electrons_per_atom": 9.2, "centre_eV": -3.09, "lower_mark_eV": -5.1, "upper_mark_eV": -1.1}, "Pt 5d": {"electrons_per_atom": 9.0, "centre_eV": -3.24, "lower_mark_eV": -5.2, "upper_mark_eV": -1.0}, "Sn 5s": {"electrons_per_atom": 1.4, "centre_eV": -7.75, "lower_mark_eV": -9.9, "upper_mark_eV": -0.8}, "Sn 5p": {"electrons_per_atom": 2.5, "centre_eV": -4.5, "lower_mark_eV": -6.5, "upper_mark_eV": -1.5}}, "states_at_the_fermi_level_per_eV_per_atom": 0.96, "mean_states_per_eV_per_atom_in_ranges_from_the_fermi_level": {"−1.5 to 0 eV": 1.28, "−0.3 to 0 eV": 0.94, "0 to 0.3 eV": 0.67, "0 to 1.5 eV": 0.36}, "shares_at_the_fermi_level_percent": {"Rh 4d": 41, "Pd 4d": 23, "Pt 5d": 23, "Sn 5s": 4, "Sn 5p": 3, "the rest": 7}, "states_at_the_fermi_level_per_eV_per_atom_of_its_element": {"Rh 4d": 1.58, "Pd 4d": 0.87, "Pt 5d": 0.87, "Sn 5s": 0.16, "Sn 5p": 0.098}}, "structure": {"cell": {"a": 3.915, "b": 3.967, "c": 4.063}, "sites": [["Rh", "1a", 0, 0, 0], ["Pd", "1d", 0.5, 0, 0.5], ["Pt", "1g", 0, 0.5, 0.5], ["Sn", "1f", 0.5, 0.5, 0]], "relaxed_in": "r²SCAN", "starting_structure": "a calculated one from the Alexandria database"}, "ground_state": {"method": "r²SCAN", "program": "our DFT code", "energy_above_hull_meV_per_atom": 39, "magnetic_order": "none"}, "notes_on_the_results": {"notes": ["Within 1.5 eV of the Fermi level the density of states, per eV and atom and averaged over about 0.1 eV, is highest (2.37) at the lower end of that range. Within 1.5 eV of the Fermi level it is lowest (0.16) at +0.80 eV."]}, "run_times": {"this_property": ["Our DFT code, r²SCAN single point with density of states (4 atoms, 9×9×9 k-mesh, 4,624-point k-mesh for the density of states): 39 s on 4 vCPUs (AMD EPYC)."]}}